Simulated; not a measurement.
{"formula": "CoPt3O8", "space_group": "R-3m", "property": "Bader charges", "method": {"name": "r²SCAN+rVV10, with Bader's analysis of the density", "program": "our DFT code", "known_error": "In our tests on over 100 crystals, our DFT code's and VASP's mean charges of an element differed by 0.01 e in the median, and by about 0.3 e at most, in perchlorates, where our DFT code's match a calculation with all the electrons."}, "notes": ["A Bader charge is not an oxidation state: in a salt it's usually smaller, and in an alloy it also counts how the atoms share the space.", "Our own script averages the atoms' charges, and gives any maximum of the density on a bond between two like atoms of a non-metal or metalloid to those atoms.", "The values leave out spin–orbit coupling.", "The remaining notes are on the crystal's structure and ground state.", "Without a U, the gap in r²SCAN+rVV10 of a compound with moments on an open d shell can be several times too narrow.", "r²SCAN+rVV10 can choose the wrong magnetic order, or give one to a crystal that really has none."], "caution": "The crystal's structure or ground state is in some doubt; see the notes after the results.", "values": {"mean_charges_e": {"Co": 1.61, "Pt": 1.63, "O": -0.81}, "mean_basin_volumes_Å3": {"Co": 7.2, "Pt": 12.9, "O": 11.3}}, "structure": {"cell": {"a": 6.081, "c": 12.753}, "sites": [["Co", "3a", 0, 0, 0], ["Pt", "9e", 0.5, 0, 0], ["O", "6c", 0, 0, 0.2574], ["O", "18h", 0.1587, 0.8413, 0.0718]], "relaxed_in": "r²SCAN+rVV10", "starting_structure": "a calculated one from the Alexandria database"}, "ground_state": {"method": "r²SCAN+rVV10", "program": "our DFT code", "energy_above_hull_meV_per_atom": 98, "magnetic_order": "antiferromagnetic", "kind_of_order_is_decided_in_this_method": false}, "notes_on_the_results": {"notes": ["The remaining notes are on the crystal's structure and ground state.", "The magnetic order is undecided, since the lowest states are too close to rank with confidence."]}, "run_times": {"this_property": ["Our DFT code, r²SCAN+rVV10 single point with Bader charges (24 atoms, 200 k-points, spin-polarised): 35 s on 16 vCPUs (AMD EPYC)."]}}